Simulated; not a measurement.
{"step": "CH3CH2OH* → CH2CH2OH* + H*", "covered_by": "Cl*, 6 in the cell, or 6.0 a nm²", "face": "Rh(111)", "about": "Part of a network of reactions for the thermal atomic layer deposition of Rh on itself. The slab was cut from the crystal at rev-vdW-DF2's lattice (a = 3.811 Å), and is 6.6 Å thick, with its lowest 50% of atoms held. In rev-vdW-DF2's tests of this slab with Cl, CO and an adatom, a finer k-mesh than the energies' moved an energy of adsorption by up to 0.01 eV (0.6%), a wider cell (where the site was the same) by 0.04 eV (2.1%), and more held layers by 0.06 eV (3.0%), where the percentages are of those energies' mean size. The clean slab has no moment in rev-vdW-DF2, but r²SCAN+rVV10 has a magnetic state that is 3 meV an atom lower, which isn't used.", "method": "Plane-wave PAW DFT in our DFT code. rev-vdW-DF2 made the structures and vibrations, from starts that learned potentials proposed, and r²SCAN+rVV10, optB88-vdW and RPBE are single points on those structures. optB88-vdW is close kin to rev-vdW-DF2, so their agreement shows little. RPBE has no dispersion, so it binds large fragments too weakly, to the slab and to each other. A star marks what is adsorbed. Energies are electronic, with no zero-point energy unless they say so. PET-MAD ran with D3 dispersion. The slab is Rh64, with its lowest 32 atoms held, in a cell of 1.01 nm² by 25 Å, with a dipole correction. Its k-mesh is 2×2 shifted for structures and 3×3 shifted for energies, which are extrapolated from a Gaussian smearing of 0.2 eV. Each energy had a search for lower electronic states. rev-vdW-DF2's also tested for a magnet, and the other methods have spin only where it found one. In a bond or a structure the slab's atoms are marked (s) and the layer's (l), and z is from the slab's highest atom under the layer alone. Atoms count as bonded within 1.22 times the sum of their covalent radii plus 0.1 Å, and hollows of different stacking aren't told apart. Wavenumbers are with the slab held still, so by the reduced mass the stretch of a bond to one of its atoms is too low, by up to about half where that atom is much the lighter. The layer is held still too, so the stretch of a heavy atom's bond to one of its light atoms can be several times too low. The layer's copies are spectators, and whatever the equation names is added to them. Every structure has that same count, which stay whole on the slab but are arranged anew, and its energy is taken against the layer alone, as its own search arranged it, which needn't be the lowest way. What is added can squeeze the spectators into the rest of a small cell, which can cost more than on a wide face at this coverage. Only a metal atom that is added, bare or in a complex, may bond to spectators, and not if one of its ligands is their like. Any other bond to one counts as another species, and so as another step. Whether such a layer would form, or last at a process's temperature, isn't tested here. Each reactant and product is at its lowest found, in a cell of its own with the whole layer.", "the_layer_alone_in_rev-vdW-DF2": {"copies_by_their_bonds": {"Cl to 3 Rh": 4, "Cl to 2 Rh": 2}}, "search": "The learned potential PET-MAD began 18 scans and 40 guesses with the bonds half made, tried tops in 80 further arrangements of the spectators, and refined the lowest. DFT tried 3 of its lowest paths, and a lower one may exist. Moves between sites, of the spectators too, are taken to be faster than the step.", "known_errors": ["Against 15 barriers of small molecules on Ru, Rh, Ir and NiAl, derived from measurements (three are those of functionals that match molecular beams, one of them RPBE), the mean absolute error was 0.41 eV (46% of the mean size) in rev-vdW-DF2, 0.50 (55%) in r²SCAN+rVV10, 0.35 (39%) in optB88-vdW and 0.16 (18%) in RPBE. On average rev-vdW-DF2 put the 7 from the gas 0.56 eV (77%) too low, the 5 splittings on the surface 0.29 eV (31%) too low and the 3 recombinations 0.28 eV (22%) too high. In rev-vdW-DF2, 29 differences between them of over 0.2 eV (0.87 on average) were 58% off, and 86% had the right sign. So rev-vdW-DF2 missed our pass mark (0.2 eV and 25%, with differences under 50% off and 85% right in sign). RPBE met it. Trends between faces are barely tested. No measured case had a halogen, a precursor or a large ligand, or was on Mo or a silicide.", "That check is of clean faces. Among spectators only two values were checked, water's binding among O on Ru and CO's barrier to burning among O on Rh (with 0.44 of a layer, against the measured 0.5), and the mean absolute error was 0.18 eV (20% of the mean size) in rev-vdW-DF2, 0.33 (37%) in r²SCAN+rVV10, 0.18 (21%) in optB88-vdW and 0.27 (30%) in RPBE. These are too few for a pass.", "A lower arrangement may exist. A fragment that is no step's reactant has seldom had such a start.", "Of 161 random states and tops on covered faces, a search twice as long from another seed found one lower by over 0.1 eV for 29 (18%), by 1.12 eV at most, and only a higher one for 25. It found one for 1 of the 2 that had none.", "In 14 random cases with no spin in the narrower cells, VASP's r²SCAN+rVV10 gave the saddles' heights over their two ends within 0.008 eV of this program's on average (1.0% of their mean size), and 0.04 eV at worst."], "outcome": "The top is a saddle that was converged on DFT's forces, with a negative curvature along its mode. DFT relaxations from its two sides gave the structures before and after it. Those could stop at 0.05 eV/Å, so either may be a shelf and no true minimum.", "top_above_the_reactants_eV": {"covered": {"rev-vdW-DF2": 0.84, "r²SCAN+rVV10": 0.83, "optB88-vdW": 0.93, "RPBE": 1.29, "range": "0.46 eV, 47% of their mean size (0.10 eV without RPBE)"}, "clean": {"rev-vdW-DF2": 0.64, "r²SCAN+rVV10": 0.59, "optB88-vdW": 0.74, "RPBE": 0.91}}, "top_above_the_free_molecule_eV": {"covered": {"rev-vdW-DF2": 0.0, "r²SCAN+rVV10": -0.23, "optB88-vdW": -0.03, "RPBE": 1.29, "range": "1.52 eV, 392% of their mean size (0.23 eV without RPBE)", "signs": "differ, but only by RPBE's"}, "clean": {"rev-vdW-DF2": -0.12, "r²SCAN+rVV10": -0.36, "optB88-vdW": -0.07, "RPBE": 0.96}}, "top_above_the_products_eV": {"covered": {"rev-vdW-DF2": 0.5, "r²SCAN+rVV10": 0.54, "optB88-vdW": 0.51, "RPBE": 0.44, "range": "0.10 eV, 20% of their mean size (0.04 eV without RPBE)"}, "clean": {"rev-vdW-DF2": 0.68, "r²SCAN+rVV10": 0.74, "optB88-vdW": 0.7, "RPBE": 0.63}}, "reaction_energy_eV": {"covered": {"rev-vdW-DF2": 0.34, "r²SCAN+rVV10": 0.28, "optB88-vdW": 0.42, "RPBE": 0.85, "range": "0.57 eV, 121% of their mean size (0.14 eV without RPBE)", "signs": "agree"}, "clean": {"rev-vdW-DF2": -0.04, "r²SCAN+rVV10": -0.15, "optB88-vdW": 0.05, "RPBE": 0.28}}, "rise_of_the_top_from_the_clean_face_eV": {"rev-vdW-DF2": 0.12, "r²SCAN+rVV10": 0.13, "optB88-vdW": 0.03, "RPBE": 0.33, "range": "0.30 eV, 197% of their mean size (0.10 eV without RPBE)", "signs": "too near zero to tell"}, "rates": {"about": "By transition-state theory, at kT/h over the highest in free energy of the top and the two sides, with no tunnelling, diffusion or count of equivalent paths. Where two fragments meet, a constant is per site, and is to be multiplied by both coverages. The adsorbate's atoms vibrate harmonically on a rigid slab, with imaginary modes and those under 50 cm⁻¹ raised to that, which understates the entropy of what is loosely bound. They leave out the layer's own vibrations and the entropy of its arrangements.", "°C": [200, 300, 400], "forward": {"rev-vdW-DF2_zero_point_change_to_the_top_eV": -0.16, "rev-vdW-DF2_prefactor_over_the_top_at_300_°C_per_s": "2.6e+11", "log10_rate_constant_per_s": {"rev-vdW-DF2": [4.1, 5.4, 6.3], "r²SCAN+rVV10": [4.3, 5.5, 6.4], "optB88-vdW": [3.2, 4.6, 5.6], "RPBE": [-0.7, 1.4, 2.9], "range": [5.0, 4.1, 3.5], "range_without_RPBE": [1.1, 0.9, 0.8]}}, "backward": {"rev-vdW-DF2_zero_point_change_to_the_top_eV": -0.03, "rev-vdW-DF2_prefactor_over_the_top_at_300_°C_per_s": "1.6e+13", "log10_rate_constant_per_s": {"rev-vdW-DF2": [8.1, 9.1, 9.7], "r²SCAN+rVV10": [7.6, 8.7, 9.4], "optB88-vdW": [8.0, 9.0, 9.7], "RPBE": [8.7, 9.5, 10.1], "range": [1.1, 0.8, 0.7], "range_without_RPBE": [0.5, 0.4, 0.3]}}, "from_the_gas": {"about": "Of an ideal gas that is trapped at every collision, and then either leaves or takes this step, on 15 sites a nm². It assumes a free way to where the path begins, which may be a ready hole in the layer, so the real chance may be orders of magnitude lower.", "collisions_per_site_and_s_at_10_Pa": [12000.0, 11000.0, 10000.0], "log10_chance_per_collision_if_the_way_in_is_free": {"rev-vdW-DF2": [-4.4, -4.5, -4.5], "r²SCAN+rVV10": [-2.0, -2.5, -2.8], "optB88-vdW": [-4.0, -4.2, -4.2], "RPBE": [-18.1, -15.8, -14.1], "range": [16.1, 13.3, 11.3], "range_without_RPBE": [2.4, 2.0, 1.7]}}}, "in_rev-vdW-DF2": {"apart": {"CH3CH2OH*": "O to 1 Rh", "CH2CH2OH*": "C to 1 Rh; O to 1 Rh", "H*": "H to 3 Rh"}, "along_the_path": {"before": {"eV_against_the_top_on_the_structures_mesh": -0.66, "parting_C1–H2_Å": 1.11, "bonded": "O to 1 Rh"}, "top": {"eV_against_the_top_on_the_structures_mesh": 0.0, "parting_C1–H2_Å": 1.58, "bonded": "C to 1 Rh; H to 1 Rh; O to 1 Rh"}, "after": {"eV_against_the_top_on_the_structures_mesh": -0.39, "parting_C1–H2_Å": 2.4, "bonded": "C to 1 Rh; H to 3 Rh; O to 1 Rh"}}, "at_the_top": {"bonds_to_the_slab_Å": {"C1–Rh(s)": [2.22], "H2–Rh(s)": [1.61], "O8–Rh(s)": [2.17]}, "own_bonds_Å": {"C1–H3": 1.1, "C1–H4": 1.1, "C1–C5": 1.51, "C5–H6": 1.1, "C5–H7": 1.1, "C5–O8": 1.45, "O8–H9": 1.0}, "bader_charge_e": 0.08, "bader_charges_e": {"C1": -0.12, "H2": 0.04, "H3": 0.04, "H4": 0.05, "C5": 0.47, "H6": 0.03, "H7": 0.05, "O8": -1.06, "H9": 0.58}, "work_function_eV": {"the_layer_alone": 5.45, "with_it": 5.05}, "wavenumbers_cm-1": "884i 132 148 178 220 304 322 390 476 681 737 894 901 1032 1101 1163 1219 1323 1348 1382 1427 1885 2918 2932 2995 3016 3087", "to_the_nearest_spectators_Å": ["H9–Cl(l) 2.00", "H7–Cl(l) 2.62", "H4–Cl(l) 2.85"], "structure_Å": "C1 0.00 0.00 2.30; H2 -0.82 -0.95 1.34; H3 -0.86 -0.28 2.93; H4 0.02 1.10 2.30; C5 1.24 -0.61 2.89; H6 1.39 -0.24 3.92; H7 1.16 -1.71 2.94; O8 2.47 -0.34 2.17; H9 2.91 0.51 2.47; Rh(s) -0.08 -0.23 0.10; Rh(s) 2.59 -0.25 0.00; Cl(l) 4.19 2.04 2.35; Cl(l) 2.78 -3.45 1.84; Cl(l) 1.17 3.67 1.84"}}, "doubts": ["The barrier to getting through the layer from the gas has no estimate here, and may be what limits this step."], "run_times": ["a search for a fragment's layers with the learned potential PET-MAD (80 atoms): 1,320 s on 16 vCPUs (AMD EPYC).", "anneals by molecular dynamics, and relaxations with a learned potential, and not DFT (70 atoms): 82 s on one shared H100.", "relaxations with a learned potential, and not DFT (70 atoms): 1 s on one shared H100.", "rev-vdW-DF2 relaxation of a slab in our DFT code, 4 runs (70 atoms): 43 to 54 s each on 16 vCPUs (AMD EPYC).", "rev-vdW-DF2 single point on a slab in our DFT code, with a search for lower electronic states, 4 runs (70 to 79 atoms): 23 to 985 s each on 16 vCPUs (AMD EPYC, Intel Xeon).", "a search for a fragment's poses with the learned potential PET-MAD (73 atoms): 533 s on 16 vCPUs (AMD EPYC).", "a search for a step's saddles with the learned potential PET-MAD, 2 runs (73 to 79 atoms): 588 to 1,117 s each on 16 vCPUs (AMD EPYC).", "a search for a fragment's poses among spectators with the learned potential PET-MAD (79 atoms): 342 s on 16 vCPUs (Intel Xeon).", "rev-vdW-DF2 search for a saddle and its ends in our DFT code, with the learned potential PET-MAD choosing the steps (79 atoms): 740 s on 16 vCPUs (AMD EPYC).", "r²SCAN+rVV10 single point on a slab in our DFT code, with a search for lower electronic states, 2 runs (70 to 79 atoms): 138 to 611 s each on 16 vCPUs (AMD EPYC, Intel Xeon).", "optB88-vdW single point on a slab in our DFT code, with a search for lower electronic states, 2 runs (70 to 79 atoms): 42 to 69 s each on 16 vCPUs (AMD EPYC).", "RPBE single point on a slab in our DFT code, with a search for lower electronic states, 2 runs (70 to 79 atoms): 34 to 247 s each on 16 vCPUs (AMD EPYC, Intel Xeon).", "rev-vdW-DF2 force constants of an adsorbate by finite differences in our DFT code, 2 runs (79 atoms): 456 to 804 s each on 16 vCPUs (AMD EPYC)."]}